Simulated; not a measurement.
{"formula": "C16H14N4O", "space_group": "P2_1", "property": "refractive index and optical absorption", "method": {"name": "r²SCAN+rVV10 by independent particles, moved to HSE06's gap, without excitons, local fields, phonons or spin–orbit coupling", "program": "dft", "known_error": "In our tests on three crystals of molecules or rare-gas atoms the refractive index was 6 to 9% too high, partly because their relaxed cells are denser than the measured ones."}, "notes": ["Local fields, which are strong in a molecule or a molecular ion, would lower the index most along its bonds, and can halve the birefringence, though they hardly changed a carbonate's.", "The onsets rest on HSE06's gap, which is too narrow in such crystals, and leave out excitons, which lower a real edge and so take back much of that error, or reverse it. In our two tests, that gap lay 0.3 and 0.4 eV above the measured edge of absorption.", "Coordinates of k are in the reciprocal axes of the conventional cell.", "The remaining notes are on the crystal's structure and ground state.", "In a crystal of molecules, the gap in r²SCAN+rVV10 was typically 35 to 45% narrower than by G₀W₀ in our tests."], "values": {"refractive_index_at_long_wavelengths": 1.75, "electronic_permittivity": 3.06, "refractive_index_at_589_nm": 1.79, "refractive_index_at_589_nm_by_polarisation": {"along b": 1.72, "at 30° from c": 1.76, "at 36° from a": 1.88}, "birefringence_at_long_wavelengths": 0.145, "birefringence_at_589_nm": 0.159, "abbe_number": 29, "onset_of_direct_absorption_at_1_per_μm_eV": 4.97, "onset_above_band_gap_eV": 0.01, "onset_of_direct_absorption_at_10_per_μm_eV": 5.02, "direct_absorption_at_589_nm_per_μm": 0, "efficiency_of_an_ideal_solar_cell_0.5_μm_thick_by_direct_absorption_percent": 0.0}, "structure": {"cell": {"a": 9.132, "b": 7.475, "c": 9.751, "beta": 95.36}, "sites": [["C", "2a", 0.0458, 0, 0.4648], ["C", "2a", 0.0771, 0.1585, 0.8802], ["C", "2a", 0.1048, 0.0922, 0.3609], ["C", "2a", 0.1132, 0.2665, 0.9949], ["C", "2a", 0.1369, 0.929, 0.7085], ["C", "2a", 0.1743, 0.7461, 0.132], ["C", "2a", 0.1825, 0.0424, 0.8331], ["C", "2a", 0.2342, 0.1702, 0.4241], ["C", "2a", 0.2546, 0.2587, 0.0618], ["C", "2a", 0.3107, 0.7087, 0.2144], ["C", "2a", 0.3125, 0.5135, 0.7573], ["C", "2a", 0.3172, 0.7263, 0.6012], ["C", "2a", 0.3215, 0.034, 0.9033], ["C", "2a", 0.3588, 0.1422, 0.0174], ["C", "2a", 0.3744, 0.56, 0.6357], ["C", "2a", 0.4266, 0.6776, 0.2793], ["H", "2a", 0.0529, 0.4204, 0.5342], ["H", "2a", 0.0238, 0.8839, 0.7132], ["H", "2a", 0.0331, 0.3574, 0.0312], ["H", "2a", 0.0584, 0.1025, 0.2555], ["H", "2a", 0.1536, 0.8905, 0.1295], ["H", "2a", 0.1799, 0.6995, 0.0258], ["H", "2a", 0.2828, 0.3465, 0.1489], ["H", "2a", 0.3131, 0.2549, 0.3794], ["H", "2a", 0.3285, 0.3932, 0.8181], ["H", "2a", 0.3304, 0.8121, 0.5145], ["H", "2a", 0.4017, 0.9416, 0.8686], ["H", "2a", 0.4498, 0.4838, 0.5805], ["H", "2a", 0.4683, 0.1348, 0.0705], ["H", "2a", 0.4679, 0.1538, 0.665], ["O", "2a", 0.0571, 0.6549, 0.1926], ["N", "2a", 0.1376, 0.0269, 0.5806], ["N", "2a", 0.2233, 0.6415, 0.7961], ["N", "2a", 0.2285, 0.7701, 0.6999], ["N", "2a", 0.2546, 0.1294, 0.5572]], "relaxed_in": "r²SCAN+rVV10", "starting_structure": "a measured one from the Crystallography Open Database"}, "ground_state": {"method": "r²SCAN+rVV10", "program": "dft", "energy_above_hull_meV_per_atom": 327, "magnetic_order": "none"}, "notes_on_the_results": {"notes": ["Every transition is moved up by 0.84 eV, which makes the least direct gap 4.97 eV, as in HSE06. That is also its band gap, to within 0.02 eV.", "The transition across r²SCAN+rVV10's least direct gap, at the zone-boundary point k = (0.5, 0, 0), is weak: its Kane energy 2|p|²/m is 0.34 eV, as a mean over polarisations. The first transition at that point whose mean Kane energy is 1 eV or more lies 0.78 eV higher. But absorption is strong just above that gap, so the transition across the least direct gap doesn't describe the edge.", "The polarisations' onsets lie close together: their spread, from where one reaches 1 per μm to where all do, is 0.07 eV.", "Up to 12 eV, the mean ε₂, smoothed by 0.1 eV, has peaks of 1.6 at 5.2 eV, 3.2 at 5.7 eV, 4.2 at 6.4 eV and 3.8 at 7.7 eV."]}, "run_times": {"this_property": ["HSE06 single point with band energies (70 atoms, 12 k-points, bands at 6 k-points): 26 s on 32 vCPUs (AMD EPYC).", "r²SCAN+rVV10 single point with independent-particle optics (70 atoms, 32 k-points, 16-point k-mesh for the optics, 268 bands, k·p interpolation between the k-points): 50 s on 16 vCPUs (AMD EPYC).", "r²SCAN+rVV10 single point with independent-particle optics (70 atoms, 32 k-points, 1 k-point for the optics, 104 empty bands): 30 s on 16 vCPUs (AMD EPYC).", "Together these used 35 vCPU-minutes."]}}